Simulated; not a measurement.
{"formula": "Ra2CuHgO4", "space_group": "P4/mmm", "property": "magnetic ground state among collinear orders", "method": {"name": "r²SCAN+U (U = 3 eV on Cu)", "program": "dft", "known_error": "It can choose the wrong order, or give one to a crystal that really has none, and on three antiferromagnets of divalent Cu in our tests, r²SCAN with a U made the strongest coupling 1.3 to 1.9 times the measured one."}, "notes": ["The moments are spins alone, and a site's is that within a sphere whose radius is about 0.4 of its atom's shortest bond.", "The values with spin–orbit coupling rest on a further run, with no atom moved and the spins started along c. All the others leave it out.", "One compound that might be among its lowest competing phases, Ra₈Cu₄Hg₄O₁₇ (structure by analogy, space group C2/m, with 33 atoms in its primitive cell), went uncalculated, so the energy above the hull may be too low.", "Nearly all the compounds of Ra from which the hull is built are copies of like elements' compounds, so a missing competing phase is likelier than usual.", "In our tests on ten oxides and oxychlorides of divalent Cu, the gap in r²SCAN with a U missed measured ones by 0.4 eV on average, and was from 1.0 too narrow to 0.4 too wide."], "caution": "Some of these results are doubtful; see the notes after them.", "values": {"magnetic_order": "antiferromagnetic", "kind_of_order_is_decided_in_this_method": true, "net_moment_μB_per_formula_unit": 0.0, "site_moments_μB": {"Cu": [0.56, -0.56]}, "with_spin_orbit": {"sizes_of_spin_moments_μB": {"Cu": 0.56}}, "without_it_on_the_same_k_points": {"sizes_of_spin_moments_μB": {"Cu": 0.56}}, "list_of_orders": [{"order": "the ground state's order (spins opposed in all of the Cu–Cu pairs at 3.96 Å and none at 9.86 Å)", "energy_meV_per_magnetic_atom": -160}, {"order": "spins opposed in all of the Cu–Cu pairs at 3.96 Å and all at 9.86 Å", "energy_meV_per_magnetic_atom": -160}, {"order": "spins opposed in half of the Cu–Cu pairs at 3.96 Å and none at 9.86 Å", "energy_meV_per_magnetic_atom": -60}, {"order": "spins opposed in half of the Cu–Cu pairs at 3.96 Å and all at 9.86 Å", "energy_meV_per_magnetic_atom": -60}, {"order": "parallel spins (0.3 μB on Cu)", "energy_meV_per_magnetic_atom": 0}]}, "structure": {"cell": {"a": 3.961, "c": 9.827}, "sites": [["Ra", "2g", 0, 0, 0.1998], ["Cu", "1c", 0.5, 0.5, 0], ["Hg", "1d", 0.5, 0.5, 0.5], ["O", "2f", 0, 0.5, 0], ["O", "2h", 0.5, 0.5, 0.2993]], "relaxed_in": "r²SCAN+U (U = 3 eV on Cu)", "starting_structure": "a guess, made by putting other elements into another crystal's structure, with its cell estimated from like compounds, by learned potentials and a fit to DFT's volumes"}, "ground_state": {"method": "r²SCAN+U", "program": "dft", "energy_above_hull_meV_per_atom": 0}, "notes_on_the_results": {"notes": ["By their coarse meshes of k-points, the list's energies can be several meV off.", "Spins are opposed in all of the Cu–Cu pairs at 3.96 Å and in none at 5.60 Å. The spins form alternating (110) layers, 2.8 Å apart. The pairs that O bridges at over 140° are Cu–O–Cu at 3.96 Å (180°), all opposed.", "This is the lowest state found from seven collinear starts. The list's distances and energies, per Cu, are from rougher runs with fewer k-points, on the structure relaxed from parallel spins. With the two compared states relaxed and with the full k-points, this state lies 156 meV per Cu below parallel spins. The list leaves out further states, from −0.1 up. In the list, the state at 0 is a metal.", "The electrons with a U may settle in several states, and this is the lowest that a search found in this cell."]}}